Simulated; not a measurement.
{"formula": "Mg6PdCu", "space_group": "I4/mmm", "property": "plasma frequency and Fermi velocity", "method": {"name": "r²SCAN", "program": "The DFT code and BoltzTraP2 26.3.1", "known_error": "In our tests on 28 metals, its plasma frequencies missed the measured ones by 13% in the median and were mostly too high, most of all in the magnets Fe and FeSn, at 1.7 and 2.6 times the measured."}, "notes": ["BoltzTraP2 interpolated the bands from 840 irreducible k-points. The sums over the Fermi surface are at 300 K, without spin–orbit coupling. The plasma frequency is Drude's, unscreened. All electrons are taken to have one mean free path λ, which isn't calculated. Correlations that make electrons heavier are left out."], "structure": {"cell": {"a": 4.565, "c": 14.413}, "sites": [["Mg", "4e", 0, 0, 0.2485], ["Mg", "8g", 0, 0.5, 0.1033], ["Pd", "2a", 0, 0, 0], ["Cu", "2b", 0, 0, 0.5]], "relaxed_in": "r²SCAN", "starting_structure": "a calculated one from the Alexandria database"}, "values": {"plasma_frequency_eV": 6.91, "rms_fermi_velocity_1e5_m_per_s": 11.0, "resistivity_times_mean_free_path_1e-16_ohm_m2": 11.8, "lowest_plasma_frequency_eV": 6.41, "highest_plasma_frequency_eV": 7.14, "resistivity_times_mean_free_path_along_best_axis_1e-16_ohm_m2": 11.0, "resistivity_times_mean_free_path_along_worst_axis_1e-16_ohm_m2": 13.5}, "ground_state": {"method": "r²SCAN", "program": "dft", "energy_above_hull_meV_per_atom": 41, "magnetic_order": "none"}, "notes_on_the_results": {"notes": ["The plasma frequency is 7.14 eV in the ab plane and 6.41 along c, with a root mean square of 6.91. On their own k-mesh, these sums have 0.28 states per eV and atom at the Fermi level.", "The resistivity times λ is 11.0 × 10⁻¹⁶ Ω m² in the ab plane and 13.5 along c, with a harmonic mean of 11.8."]}, "run_times": {"this_property": ["r²SCAN single point with band energies, 2 runs (8 atoms, 288 k-points): 12 s (bands at 60 k-points) and 14 s (bands at 153 k-points) on 4 vCPUs (AMD EPYC).", "r²SCAN single point with band energies, 5 runs (8 atoms, 288 k-points): from 9 s (bands at 338 k-points) to 16 s (bands at 840 k-points) on 16 vCPUs (AMD EPYC), summing to 55 s.", "BoltzTraP2, band interpolation and Boltzmann transport, 4 runs (8 atoms, 6 bands): from 15 s (338 irreducible k-points) to 22 s (840 irreducible k-points) on 4 vCPUs, summing to 69 s.", "Together these used 21 vCPU-minutes."]}}